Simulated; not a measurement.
{"formula": "RbYVCl6", "space_group": "P-31c", "property": "orbital make-up of the electronic states", "method": {"name": "r²SCAN+U+rVV10 (U = 1 eV on V), with Löwdin's projections of the states", "program": "our DFT code", "known_error": "In our tests on eleven compounds of Cr to Ni, VASP's U, which acts on other orbitals than our DFT code's, gave the d states 1 to 9 points more of the valence edge, in one made the lowest empty state another band's, and moved the d states' centre up by up to 0.4 eV and the anion's p down by up to 0.6 in the five where those were compared, while another choice of orbitals often changes a share by 10 to 60% of itself."}, "notes": ["Our DFT code projects the states on free atoms' orbitals, made orthogonal by Löwdin's method, and our own script averages over energy, so counts and shares are approximate.", "A shell's centre is the mean energy of the middle 80% of its filled states, over all its element's atoms, and its marks are the means around their 10% and 90% points. Its count includes its share of the bonds, so a formally empty shell has one too.", "Energies are from the valence-band top, and states are counted down to −17 eV. A shell may have gaps between its marks, so its centre is a mean and needn't be a level. Weight in a distant band can pull a mark far out, and the centre too.", "The U lowers the filled states of the shell that it acts on and raises the empty ones, so these figures depend on its size.", "The shares of the highest filled and the lowest empty state are means over any states that are degenerate with them. Those within 0.3 eV can differ, since a flatter band nearby can outweigh that state.", "The rest of the states lies in shells that aren't named, such as most elements' outer s, or in no orbital, as between the atoms. Most metals' empty p shells aren't projected on, so their neighbours' counts and shares take in part of that weight.", "The d shell of Y is wide enough to take in part of the neighbours' states, so its weight in the filled states can be too high.", "These states are calculated without spin–orbit coupling, which would split Rb 4p.", "The remaining notes are on the crystal's structure and ground state.", "In our tests on five chlorides and bromides, the gap in r²SCAN with a U was up to 1.5 eV too narrow.", "r²SCAN+U+rVV10 can choose the wrong magnetic order, or give one to a crystal that really has none."], "caution": "The crystal's structure or ground state is in some doubt; see the notes after the results.", "structure": {"cell": {"a": 6.624, "c": 14.452}, "sites": [["Rb", "2b", 0, 0, 0], ["Y", "2c", "1/3", "2/3", 0.25], ["V", "2d", "2/3", "1/3", 0.25], ["Cl", "12i", 0.0155, 0.3728, 0.6484]], "relaxed_in": "r²SCAN+U+rVV10 (U = 1 eV on V)", "starting_structure": "a calculated one from the Alexandria database"}, "values": {"filled_shells": {"Rb 4p": {"electrons_per_atom": 6.0, "centre_eV": -10.43, "lower_mark_eV": -10.5, "upper_mark_eV": -10.4}, "Y 4d": {"electrons_per_atom": 1.6, "centre_eV": null, "lower_mark_eV": null, "upper_mark_eV": -3.0}, "V 3d": {"electrons_per_atom": 3.6, "centre_eV": -0.82, "lower_mark_eV": -4.1, "upper_mark_eV": 0.0}, "Cl 3p": {"electrons_per_atom": 5.5, "centre_eV": -3.47, "lower_mark_eV": -4.5, "upper_mark_eV": -2.6}}, "shares_within_0.3_eV_of_the_valence_band_top_percent": {"V 3d": 87, "Cl 3p": 11, "Y 4d": 1, "the rest": 1}, "shares_within_0.3_eV_of_the_conduction_band_bottom_percent": {"Y 4d": 57, "V 3d": 26, "Cl 3p": 9, "the rest": 7}, "shares_of_the_highest_filled_state_percent": {"V 3d": 86, "Cl 3p": 13, "the rest": 1}, "shares_of_the_lowest_empty_state_percent": {"Y 4d": 69, "V 3d": 15, "Cl 3p": 7, "the rest": 10}, "other_spins_edge_below_the_valence_band_top_eV": 2.44, "other_spins_edge_above_the_conduction_band_bottom_eV": 0.01, "top_and_bottom_have_opposite_spins": true}, "ground_state": {"method": "r²SCAN+U+rVV10", "program": "our DFT code", "energy_above_hull_meV_per_atom": 37, "magnetic_order": "ferromagnetic", "kind_of_order_is_decided_in_this_method": false}, "notes_on_the_results": {"notes": ["Part of Y 4d lies far down, among the s bands, which pull its lower mark down to −15.6 eV, and can pull its centre too, which comes out at −5.53 eV, so neither is given as a value.", "The highest energy at which Rb 4p holds most of the states is −10.37 eV, and the next band begins 5.30 eV above that.", "The remaining notes are on the crystal's structure and ground state.", "The magnetic order is undecided, since the lowest states are too close to rank with confidence."]}, "run_times": {"this_property": ["Our DFT code, r²SCAN+U+rVV10 single point with density of states (18 atoms, 75 k-points, 400-point k-mesh for the density of states, spin-polarised): 83 s on 16 vCPUs (Intel Xeon)."]}}